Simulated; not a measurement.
{"formula": "CuAs3O8", "space_group": "C2/m", "property": "elastic stiffness", "method": {"name": "r²SCAN, from the stresses under small strains with the atoms relaxed, at 0 K", "program": "dft", "known_error": "In our tests of r²SCAN on semiconductors and insulators without moments, the bulk modulus was typically 6% from the measured one (167 crystals), and the shear modulus 4%, mostly too high (57). The strained cells have tetrahedra with Blöchl's correction."}, "notes": ["The remaining notes are on the crystal's structure and ground state.", "r²SCAN binds monovalent Cu in oxides too weakly against divalent Cu and the metal, by about 0.1 eV for each Cu atom in our test against measurement. So it makes Cu₂O unstable against CuO and Cu, though the real one is stable.", "r²SCAN puts Cu's and Ag's filled d levels too high, so such a compound's gap is typically 0.8 to 1.5 eV too narrow, and can close."], "caution": "Some of these results are doubtful; see the notes after them.", "values": {"bulk_modulus_GPa": null, "shear_modulus_GPa": null, "young_modulus_GPa": null, "poisson_ratio": null, "elastically_stable": null, "elastic_constants_GPa": null, "density_g_per_cm3": 4.37}, "structure": {"cell": {"a": 8.058, "b": 5.256, "c": 7.549, "beta": 98.7}, "sites": [["Cu", "2a", 0, 0, 0], ["As", "2c", 0, 0, 0.5], ["As", "4i", 0.3257, 0, 0.2958], ["O", "4i", 0.2212, 0, 0.4775], ["O", "4i", 0.2253, 0, 0.0906], ["O", "8j", 0.0401, 0.2421, 0.6785]], "relaxed_in": "r²SCAN", "starting_structure": "a calculated one from the Open Quantum Materials Database"}, "ground_state": {"method": "r²SCAN", "program": "dft", "energy_above_hull_meV_per_atom": 100, "magnetic_order": "none"}, "notes_on_the_results": {"notes": ["A strain of about 1% moves atoms by up to 0.16 Å, too far for the stresses to be taken as linear in it, so there are no reliable elastic constants. The crystal is very soft along that motion, or unstable. Atoms of the site O3, counting that element's sites in the structure's order, move furthest, one of them roughly along [111], under the strain ε₂ = −1%, ε₄ = +1.5%, ε₆ = −0.1% (x along a and y in the plane of a and b).", "A linear fit to the stresses all the same gives, in GPa, C₁₁ = 109, C₁₂ = 64.1, C₁₃ = 35.9, C₂₂ = 199, C₂₃ = 40.9, C₃₃ = 51.7, C₄₄ = −0.2, C₅₅ = 57.9, C₆₆ = 10.6, C₁₅ = 40.1, C₂₅ = 16.4, C₃₅ = 42.5, C₄₆ = 39.0 (atoms relaxed under strains of about 1%, x along a and y in the plane of a and b). By those the crystal would be mechanically unstable, but such a fit can't show that it is. These numbers may be far off, and don't count as results.", "The remaining notes are on the crystal's structure and ground state.", "The crystal's relaxation moved far from the starting structure."]}, "run_times": {"this_property": ["r²SCAN relaxation in a fixed cell for the elastic constants, 8 runs (12 atoms, 1,764 k-points): from 21 s (5 steps) to 59 s (8 steps) on 16 vCPUs, summing to 6.1 min."]}}